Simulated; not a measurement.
{"step": "Al(CH3)2Cl2* → Al(CH3)Cl2* + CH3*", "face": "D0₂₃-ZrAl₃(110)", "about": "Part of a network of reactions for the thermal atomic layer deposition of ZrAl3 on itself. The slab was cut from the crystal at rev-vdW-DF2's lattice (a = 4.007, c = 17.296 Å), and is 8.6 Å thick, with its lowest 57% of atoms held and Al outermost. In rev-vdW-DF2 it had the lowest surface energy of 26 endings of 5 low-index faces that aren't polar, each in its smallest cell, at chemical potentials midway between those of the film's equilibria with its two neighbouring solids. In rev-vdW-DF2's tests of this slab with Cl, CO and an adatom, a finer k-mesh than the energies' moved an energy of adsorption by up to 0.03 eV (1.9%), a wider cell (where the site was the same) by 0.01 eV (0.7%), and more held layers by 0.05 eV (3.6%), where the percentages are of those energies' mean size. The film is taken to be this form of the crystal, though it may grow in another, or be amorphous.", "method": "Plane-wave PAW DFT in our DFT code. rev-vdW-DF2 made the structures and vibrations, from starts that learned potentials proposed, and r²SCAN+rVV10, optB88-vdW and RPBE are single points on those structures. optB88-vdW is close kin to rev-vdW-DF2, so their agreement shows little, and RPBE has no dispersion, so it binds large fragments too weakly. A star marks what is adsorbed. Each fragment is alone in its cell on a clean face, where a film that grows is crowded and rough. Energies are electronic, with no zero-point energy unless they say so. The slab is Al66Zr18, with its lowest 48 atoms held, in a cell of 1.47 nm² by 27.5 Å, with a dipole correction. Its k-mesh is 2×2 shifted for structures and 3×3 shifted for energies, which are extrapolated from a Gaussian smearing of 0.2 eV. Each energy had a search for lower electronic states. rev-vdW-DF2's also tested for a magnet, and the other methods have spin only where it found one. Wavenumbers are with the slab held still, so by the reduced mass the stretch of a bond to one of its atoms is too low, by up to about half where that atom is much the lighter. Reactants and products are each at their lowest found, and apart, from runs that aren't among those timed here. Atoms count as bonded within 1.22 times the sum of their covalent radii plus 0.1 Å, and hollows of different stacking aren't told apart.", "search": "The learned potential PET-MAD began 18 scans and 40 guesses with the bonds half made, and refined the lowest, which it also tried at 24 other places. Another learned potential climbed from 32 copies of the lowest tops. DFT tried 1 of the lowest paths, and a lower one may exist. Moves between sites and conformers are taken to be faster than the step. One calculator jumped between all these structures, which is the likely cause of any warning on its trajectory's energy.", "known_errors": ["Against 15 barriers of small molecules on Ru, Rh, Ir and NiAl, derived from measurements (three are those of functionals that match molecular beams, one of them RPBE), the mean absolute error was 0.41 eV (46% of the mean size) in rev-vdW-DF2, 0.50 (55%) in r²SCAN+rVV10, 0.35 (39%) in optB88-vdW and 0.16 (18%) in RPBE. On average rev-vdW-DF2 put the 7 from the gas 0.56 eV (77%) too low, the 5 splittings on the surface 0.29 eV (31%) too low and the 3 recombinations 0.28 eV (22%) too high. In rev-vdW-DF2, 29 differences between them of over 0.2 eV (0.87 on average) were 58% off, and 86% had the right sign. So rev-vdW-DF2 missed our pass mark (0.2 eV and 25%, with differences under 50% off and 85% right in sign). RPBE met it. Trends between faces are barely tested. No measured case had a halogen, a precursor or a large ligand, or was on Mo or a silicide.", "In all 26 whole reactions that were checked against tabulated enthalpies (of metal halides, carbonyls and RuO₄), all four methods put the way from the gaseous precursor to the film too far uphill, by a mean 1.6 to 1.9 eV a molecule (47% to 57% of the mean size). Their spread doesn't show this error, and how it's shared among the steps is unknown.", "A random 162 steps were searched again on PET-MAD alone, about three times as hard and from another seed. In rev-vdW-DF2 its top was over 0.1 eV lower (about 14% of a typical barrier) in 24, and that much higher in 11. Only 10 of the lower ones were converged saddles that lead to the products, and those were at most 0.5 eV lower.", "As a test of the program alone, VASP made r²SCAN+rVV10 single points on the same structures for 1099 steps of smaller fragments without spin. Its barriers differed from our DFT code's by a mean 0.004 eV (0.6% of their mean size), and by at most 0.03."], "outcome": "The top is a saddle that was converged on DFT's forces, with a negative curvature along its mode. DFT relaxations from its two sides gave the structures before and after it. Those could stop at 0.05 eV/Å, so either may be a shelf and no true minimum. The saddle's mode hardly changes the reacting Al–C distance, so it's mainly another motion, such as a turn, a slide or an approach to the slab.", "top_above_the_reactants_eV": {"rev-vdW-DF2": 0.47, "r²SCAN+rVV10": 0.55, "optB88-vdW": 0.49, "RPBE": 0.6, "range": "0.13 eV, 25% of their mean size (0.08 eV without RPBE)"}, "reaction_energy_eV": {"rev-vdW-DF2": -0.44, "r²SCAN+rVV10": -0.46, "optB88-vdW": -0.33, "RPBE": -0.28, "range": "0.18 eV, 48% of their mean size (0.13 eV without RPBE)", "signs": "agree"}, "rates": {"about": "By transition-state theory, at kT/h over the highest in free energy of the top and the two sides, with no tunnelling, diffusion or count of equivalent paths. Where two fragments meet, a constant is per site, and is to be multiplied by both coverages. The adsorbate's atoms vibrate harmonically on a rigid slab, with imaginary modes and those under 50 cm⁻¹ raised to that, which understates the entropy of what is loosely bound.", "°C": [200, 300, 400], "forward": {"rev-vdW-DF2_zero_point_change_to_the_top_eV": -0.01, "rev-vdW-DF2_prefactor_over_the_top_at_300_°C_per_s": "2.9e+12", "log10_rate_constant_per_s": {"rev-vdW-DF2": [7.5, 8.4, 9.0], "r²SCAN+rVV10": [6.8, 7.8, 8.5], "optB88-vdW": [7.3, 8.3, 8.9], "RPBE": [6.2, 7.3, 8.1], "range": [1.3, 1.1, 0.9], "range_without_RPBE": [0.7, 0.6, 0.5]}}, "backward": {"rev-vdW-DF2_zero_point_change_to_the_top_eV": 0.01, "rev-vdW-DF2_prefactor_over_the_top_at_300_°C_per_s": "3.7e+12", "log10_rate_constant_per_s": {"rev-vdW-DF2": [2.7, 4.4, 5.6], "r²SCAN+rVV10": [1.8, 3.7, 5.0], "optB88-vdW": [3.6, 5.2, 6.3], "RPBE": [3.1, 4.8, 5.9], "range": [1.8, 1.5, 1.3], "range_without_RPBE": [1.8, 1.5, 1.3]}}}, "in_rev-vdW-DF2": {"apart": {"Al(CH3)2Cl2*": "Cl to 1 Al (×2)", "Al(CH3)Cl2*": "Al to 4 Al and 1 Zr; Cl to 1 Al (×2)", "CH3*": "C to 1 Al"}, "along_the_path": {"before": {"eV_against_the_top_on_the_structures_mesh": -0.16, "parting_Al1–C2_Å": 1.95, "bonded": "Cl to 1 Al (×2)"}, "top": {"eV_against_the_top_on_the_structures_mesh": 0.0, "parting_Al1–C2_Å": 1.96, "bonded": "Cl to 1 Al (×2)"}, "after": {"eV_against_the_top_on_the_structures_mesh": -0.94, "parting_Al1–C2_Å": 3.36, "bonded": "Al to 4 Al and 1 Zr; C to 1 Al; Cl to 2 Al; Cl to 1 Al"}}, "at_the_top": {"bonds_to_the_slab_Å": {"Cl10–Al(s)": [2.3], "Cl11–Al(s)": [2.34]}, "own_bonds_Å": {"Al1–C2": 1.96, "Al1–C6": 1.96, "Al1–Cl10": 2.52, "Al1–Cl11": 2.45}, "bader_charge_e": -1.01, "bader_charges_e": {"Al1": 2.2, "C2": -0.71, "C6": -0.72, "Cl10": -0.89, "Cl11": -0.89}, "work_function_eV": {"clean": 4.21, "with_it": 4.38}, "largest_move_of_a_slab_atom_Å": 0.16, "wavenumbers_cm-1": "63i 35 39 44 47 99 109 125 137 147 167 176 205 237 251 533 581 668 682 701 706 1177 1183 1389 1391 1394 1399 2918 2926 2982 2996 3017 3018", "structure_Å": "Al1 0.00 0.00 2.86; C2 1.67 0.20 3.85; H3 1.68 1.15 4.41; H4 1.82 -0.63 4.55; H5 2.54 0.22 3.17; C6 -1.89 -0.29 3.28; H7 -2.44 -0.72 2.43; H8 -1.97 -1.02 4.10; H9 -2.40 0.64 3.58; Cl10 0.41 -2.44 2.38; Cl11 -0.14 2.34 2.17; Al(s) 0.72 -2.42 0.10; Al(s) -0.38 2.54 -0.15"}}, "notes": ["Past the top further bonds part, to give Al(CH3)Cl* + CH3* + Cl*, so the path doesn't end at the equation's products, and any backward rate follows only from detailed balance."], "run_times": ["a search for a fragment's poses with the learned potential PET-MAD (95 atoms): 989 s on 16 vCPUs (Intel Xeon).", "a search for a step's saddles with the learned potential PET-MAD (95 atoms): 1,595 s on 16 vCPUs (AMD EPYC).", "rev-vdW-DF2 search for a saddle and its ends in our DFT code, with the learned potential PET-MAD choosing the steps, 2 runs (95 atoms): 710 to 1,303 s each on 16 vCPUs (AMD EPYC, Intel Xeon).", "rev-vdW-DF2 relaxation of a slab in our DFT code (84 atoms): 34 s on 16 vCPUs (Intel Xeon).", "rev-vdW-DF2 single point on a slab in our DFT code, with a search for lower electronic states, 3 runs (84 to 95 atoms): 20 to 577 s each on 16 vCPUs (AMD EPYC, Intel Xeon).", "r²SCAN+rVV10 single point on a slab in our DFT code, with a search for lower electronic states, 2 runs (84 to 95 atoms): 112 to 176 s each on 16 vCPUs (AMD EPYC).", "optB88-vdW single point on a slab in our DFT code, with a search for lower electronic states, 2 runs (84 to 95 atoms): 41 to 71 s each on 16 vCPUs (AMD EPYC).", "RPBE single point on a slab in our DFT code, with a search for lower electronic states, 2 runs (84 to 95 atoms): 30 to 137 s each on 16 vCPUs (AMD EPYC, Intel Xeon).", "searches for saddles and their ends with a learned potential, and not DFT (95 atoms): 19 s on one shared H100.", "rev-vdW-DF2 force constants of an adsorbate by finite differences in our DFT code, 2 runs (95 atoms): 352 to 1,020 s each on 16 vCPUs (AMD EPYC, Intel Xeon)."]}